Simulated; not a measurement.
{"formula": "CoPd2F9", "space_group": "C2", "property": "band gap and magnetic moments under pressure", "method": {"name": "r²SCAN+U (U = 2.3 eV on Co), from cells of slightly less and more volume with the shape and atoms relaxed, at 0 K", "program": "dft", "known_error": "In our tests of r²SCAN on nine mostly stiff crystals without moments, the gap's dE/d ln V was on average 1.0 eV from the measured one and its dE/dP 7 meV per GPa, though a soft crystal's error per GPa can be many times that, and those tests say nothing of a magnet's slopes."}, "notes": ["The remaining notes are on the crystal's structure and ground state.", "r²SCAN+U can choose the wrong magnetic order, or give one to a crystal that really has none.", "With a U, an order of the d orbitals can distort a crystal far more than it really does."], "caution": "Some of these results are doubtful; see the notes after them.", "structure": {"cell": {"a": 8.57, "b": 4.865, "c": 7.201, "beta": 90.03}, "sites": [["Co", "2a", 0, 0, 0], ["Pd", "4c", 0.1722, 0.5047, 0.3358], ["F", "2b", 0, 0.6448, 0.5], ["F", "4c", 0.0253, 0.3266, 0.1736], ["F", "4c", 0.1543, 0.8574, 0.8208], ["F", "4c", 0.1619, 0.823, 0.1774], ["F", "4c", 0.171, 0.1743, 0.4986]], "relaxed_in": "r²SCAN+U (U = 2.3 eV on Co)", "starting_structure": "a calculated one, made by putting other elements into a structure from the Materials Project or the Crystallography Open Database and relaxing it with the learned potential PET-OMat"}, "values": {"gap_slope_with_pressure_meV_per_GPa": -31.9, "gap_slope_with_log_volume_eV": 1.02, "least_direct_gap_slope_with_log_volume_eV": 1.02, "log_moment_slope_with_log_volume": -0.05, "hydrostatic_bulk_modulus_GPa": 32.0}, "ground_state": {"method": "r²SCAN+U", "program": "dft", "energy_above_hull_meV_per_atom": 67, "band_gap_eV": 0.12, "magnetic_order": "ferrimagnetic"}, "notes_on_the_results": {"notes": ["With 1% less and more volume (steps of 0.01 in ln V), and the shape and atoms relaxed, in the same magnetic order, the pressure changes by +0.34 and −0.30 GPa, which is a bulk modulus of 32.0 GPa. Each 1% of volume changes a by 0.60%, b by 0.47% and c by −0.07%, and the angles too.", "The r²SCAN+U gap changes by −11 meV when squeezed and by +10 meV when stretched, so dE/d ln V is 1.02 eV and dE/dP is −31.9 meV per GPa.", "The gap stays direct, so the least direct gap has nearly the same slope.", "The integral of the spin density's size, which is 0.33 μB per atom, changes by +0.04% when squeezed and by −0.05% when stretched, so d ln m/d ln V is −0.05. The net moment doesn't change.", "Its elastic constants didn't settle whether the structure is mechanically stable, and these results are for it with its symmetry kept.", "The remaining notes are on the crystal's structure and ground state.", "The crystal's relaxation began in space group P321 with 12 atoms in the primitive cell, and didn't keep that symmetry.", "The gap depends on the magnetic order: on the k-points of the final runs in r²SCAN+U, an order with opposed spins at +5.0 meV per Co has a gap about 0.4 eV wider than the given order's.", "The crystal has moments on Pd, which has no U, and in our tests on such compounds so narrow a gap in r²SCAN+U was typically a seventh of HSE06's."]}, "run_times": {"this_property": ["r²SCAN+U relaxation in a fixed cell, 7 runs (12 atoms, 288 k-points, spin-polarised): from 26 s (1 step) to 79 s (6 steps) on 16 vCPUs (AMD EPYC), summing to 6.8 min.", "r²SCAN+U single point with band energies, 3 runs (12 atoms, 288 k-points, bands at 222 k-points, spin-polarised): 43 to 48 s each on 16 vCPUs (AMD EPYC), summing to 2.2 min.", "Together these used 2.4 vCPU-hours."]}}